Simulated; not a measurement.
{"formula": "KI", "space_group": "Fm-3m", "property": "the elastic constants, and the bulk, shear and Young's moduli", "method": {"name": "small strains, starting from the crystal as relaxed in r²SCAN", "program": "VASP 6.6.1", "run_in": "r²SCAN", "as_run": ["VASP strained the relaxed crystal, in r²SCAN."], "in_general": "The cell is strained slightly along each independent direction, its atoms are relaxed, and the elastic constants are read from the stresses, in the ground state's own method and magnetic order. The moduli are Hill's means for a dense polycrystal at 0 K. They say how a perfect crystal gives at first, and nothing of when it yields or breaks. Our DFT code, VASP or ABINIT gives the forces and stresses, and our own scripts fit the constants to them. Outside our DFT code they also relax the atoms, and they correct VASP's stress for its cutoff."}, "notes": ["VASP strained the relaxed crystal, in r²SCAN."], "caution": "Some of these results are doubtful; see the notes after them.", "values": {"bulk_modulus_in_GPa": 12, "shear_modulus_in_GPa": 7, "Young's_modulus_in_GPa": 17}, "structure": {"cell": {"a": 7.09}, "sites": [["K", "4a", 0, 0, 0], ["I", "4b", 0.5, 0.5, 0.5]], "relaxed_in": "r²SCAN", "starting_structure": "a measured one from the Crystallography Open Database"}, "notes_on_the_results": {"notes": ["Elastic constants in GPa (atoms relaxed under strains of about 1%): C₁₁ = 30.4, C₁₂ = 3.4, C₄₄ = 4.0.", "A polycrystal, by Hill's mean: bulk modulus 12.4 GPa, shear modulus 6.6 GPa, Young's modulus 16.9 GPa, Poisson's ratio 0.27. The crystal is so anisotropic that the mean is only a rough guide, since Reuss's and Voigt's bounds put the shear modulus between 5.5 and 7.8 GPa."]}, "run_times": {"this_calculation": ["The learned potential PET-OMat, finite-difference Hessian to precondition DFT's relaxation, 2 runs (2 atoms): 1 s each on 4 vCPUs (AMD EPYC).", "VASP, r²SCAN relaxation in a fixed cell for the elastic constants, 2 runs (2 atoms, 6×6×6 k-mesh, 1 step): 28 to 30 s each on 4 vCPUs (AMD EPYC).", "Together these used 4.0 vCPU-minutes."]}}